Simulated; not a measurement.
{"formula": "BiNiPuO6", "space_group": "P-31c", "property": "effective masses", "method": {"name": "r²SCAN+U without spin–orbit coupling or phonons, as the bare bands' conductivity masses, averaged over each edge's carriers at 300 K", "program": "The DFT code and BoltzTraP2 26.3.1", "known_error": "We have no test on magnets or on bands as narrow as its electrons', whose masses depend strongly on the functional and the U, and whose real carriers often hop as small polarons."}, "notes": ["A carrier's mass is the harmonic mean over directions.", "The distance to the next band is the least at one k-point, among the states within 0.1 eV of the edge.", "The moments are held in their order, which a real crystal may have lost at 300 K. Another order, even of nearly the same energy, can halve or double a heavy mass.", "These masses can depend strongly on the U, and with the same U two codes differed by a quarter in one of our tests. Real carriers in such a crystal may hop as small polarons, which are left out.", "In reality an actinide's 5f bands are much changed by spin–orbit coupling and by correlation, which are left out, so the figures for any edge that is made of them are only a rough guide.", "Coordinates of k are in the reciprocal axes of the conventional cell.", "The remaining notes are on the crystal's structure and ground state.", "A partly filled 5f shell has several states in r²SCAN, and a calculation can end in one that is up to 0.1 eV per atom above the lowest, with another gap and another ranking of the magnetic orders.", "r²SCAN puts the filled 5f levels of plutonium too high and the empty ones too low, so the real gap may be much wider than r²SCAN's, as it was by 1.5 to 2 eV in our tests of three dioxides.", "The ground state's two gaps alone don't show whether spin–orbit coupling has inverted the bands.", "With spin–orbit coupling a gap in r²SCAN+U is usually too narrow, unless the bands are inverted, so it needn't be nearer the real one than the gap without.", "r²SCAN+U can choose the wrong magnetic order, or give one to a crystal that really has none."], "caution": "Some of these results are doubtful; see the notes after them.", "values": {"electron_mass_mₑ": 3.2, "electron_masses_by_direction_mₑ": {"in the ab plane": 4.4, "along c": 2.0}, "electron_density_of_states_mass_mₑ": 2.7, "effective_density_of_conduction_states_at_300_K_per_cm3": 1.1e+20, "conduction_bottom_at": "Γ", "distance_to_the_next_conduction_band_of_its_spin_eV": 0.11, "hole_mass_mₑ": 2.3, "hole_masses_by_direction_mₑ": {"in the ab plane": 3.1, "along c": 1.5}, "hole_density_of_states_mass_mₑ": 4.4, "effective_density_of_valence_states_at_300_K_per_cm3": 2.3e+20, "valence_top_at": "near k = (0.65, −0.33, 0.05)", "distance_to_the_next_valence_band_of_its_spin_eV": 0.45}, "structure": {"cell": {"a": 5.269, "c": 10.137}, "sites": [["Bi", "2b", 0, 0, 0], ["Ni", "2c", "1/3", "2/3", 0.25], ["Pu", "2d", "2/3", "1/3", 0.25], ["O", "12i", 0.0084, 0.3602, 0.6394]], "relaxed_in": "r²SCAN+U (U = 2.4 eV on Ni)", "starting_structure": "a calculated one from the Alexandria database"}, "ground_state": {"method": "r²SCAN+U", "program": "dft", "energy_above_hull_meV_per_atom": 29, "magnetic_order": "antiferromagnetic"}, "notes_on_the_results": {"notes": ["The gap of these bands, 0.97 eV, is well under HSE06's, 1.93, so their edges may be other states than the real ones, or have other shapes.", "The remaining notes are on the crystal's structure and ground state.", "The ground state's moments on plutonium are the spins alone, without the orbital moments that spin–orbit coupling brings. The real moments on plutonium, and their order, may be quite different, or they may vanish."]}, "run_times": {"this_property": ["r²SCAN+U single point with band energies, 6 runs (18 atoms, 196 k-points, spin-polarised): from 17 s (bands at 1 k-point) to 3.1 min (bands at 320 k-points) on 16 vCPUs, summing to 11 min.", "BoltzTraP2, band interpolation and Boltzmann transport (18 atoms, 16 bands, 223 irreducible k-points): 8 s on 4 vCPUs (AMD EPYC).", "Together these used 2.8 vCPU-hours."]}}